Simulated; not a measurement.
{"formula": "Ba2LaCu3O7", "space_group": "Pmmm", "property": "orbital make-up of the electronic states", "method": {"name": "r²SCAN, with Löwdin's projections of the states", "program": "our DFT code", "known_error": "In our tests on 61 crystals, our DFT code and VASP agreed within 0.05 eV on a centre and 1 point on a share nine times in ten, but another choice of orbitals often changes a share by 10 to 60% of itself, and typically moves a centre by 0.1 eV, or by 0.3 for an early metal's d and 0.7 for a metal's p."}, "notes": ["Our DFT code projects the states on free atoms' orbitals, made orthogonal by Löwdin's method, and our own script averages over energy, so counts and shares are approximate.", "A shell's centre is the mean energy of the middle 80% of its filled states, over all its element's atoms, and its marks are the means around their 10% and 90% points. Its count includes its share of the bonds, so a formally empty shell has one too.", "What a shell has below the lowest energy that is counted, as in the 2s bands of N, O and F, is left out, so its count can be short.", "Energies are from the Fermi level, and states are counted down to −12 eV, or −17 for Ba 5p. A shell may have gaps between its marks, so its centre is a mean and needn't be a level. Weight in a distant band can pull a mark far out, and the centre too.", "Densities of states are of both spins, and are converged to about 5%, except beside narrow peaks and in dips. Those at the Fermi level are averaged over about 0.1 eV, so beside a steep edge they take in its tail.", "The rest of the states lies in shells that aren't named, such as most elements' outer s, or in no orbital, as between the atoms. Most metals' empty p shells aren't projected on, so their neighbours' counts and shares take in part of that weight.", "The empty d shell of Ba is projected on for the shares, and not for the counts.", "The d shells of Ba and La are wide enough to take in part of the neighbours' states, so their weight in the filled states and at the Fermi level can be too high.", "The f shell of La is empty in the free atom, so its count is mixed in from other states, and its weight in the filled states and at the Fermi level depends much on the projection.", "These states are calculated without spin–orbit coupling, which would split Ba 5p.", "The remaining notes are on the crystal's structure and ground state.", "Without a U, r²SCAN can turn an insulating oxide or halide with moments into a metal.", "r²SCAN can give a metal moments that are too large, or that the real one lacks, and can choose the wrong order."], "caution": "The crystal's structure or ground state is in some doubt; see the notes after the results.", "values": {"filled_shells": {"Ba 5p": {"electrons_per_atom": 5.9, "centre_eV": -10.84, "lower_mark_eV": -11.2, "upper_mark_eV": -9.6}, "La 5d": {"electrons_per_atom": 1.2, "centre_eV": -3.25, "lower_mark_eV": -5.5, "upper_mark_eV": -1.4}, "La 4f": {"electrons_per_atom": 0.3, "centre_eV": -2.0, "lower_mark_eV": -4.5, "upper_mark_eV": -0.8}, "Cu 3d": {"electrons_per_atom": 9.2, "centre_eV": -2.71, "lower_mark_eV": -4.7, "upper_mark_eV": -0.9}, "O 2p": {"electrons_per_atom": 5.1, "centre_eV": -2.48, "lower_mark_eV": -5.1, "upper_mark_eV": -0.6}}, "states_at_the_fermi_level_per_eV_per_atom": 0.23, "mean_states_per_eV_per_atom_in_ranges_from_the_fermi_level": {"−1.5 to 0 eV": 1.07, "−0.3 to 0 eV": 0.53, "0 to 0.3 eV": 0.12, "0 to 1.5 eV": 0.13}, "shares_at_the_fermi_level_percent": {"O 2p": 58, "Cu 3d": 33, "Ba 5d": 1, "the rest": 7}, "states_at_the_fermi_level_per_eV_per_atom_of_its_element": {"Ba 5d": 0.016, "La 5d": 0.01, "La 4f": 0.011, "Cu 3d": 0.33, "O 2p": 0.25}}, "structure": {"cell": {"a": 3.887, "b": 3.913, "c": 11.781}, "sites": [["Ba", "2q", 0, 0, 0.3214], ["La", "1a", 0, 0, 0], ["Cu", "1h", 0.5, 0.5, 0.5], ["Cu", "2t", 0.5, 0.5, 0.1566], ["O", "1d", 0.5, 0, 0.5], ["O", "2r", 0, 0.5, 0.1346], ["O", "2s", 0.5, 0, 0.1338], ["O", "2t", 0.5, 0.5, 0.3436]], "relaxed_in": "r²SCAN", "starting_structure": "a calculated one from the Materials Project"}, "ground_state": {"method": "r²SCAN", "program": "our DFT code", "energy_above_hull_meV_per_atom": 5, "magnetic_order": "antiferromagnetic"}, "notes_on_the_results": {"notes": ["Within 1.5 eV of the Fermi level the density of states, per eV and atom and averaged over about 0.1 eV, is highest (1.78) at −0.85 eV. It stays above half of that from −1.83 to −0.58 eV. Within 1.5 eV of the Fermi level it is lowest (0.074) at +0.25 eV.", "The remaining notes are on the crystal's structure and ground state.", "Learned potentials relaxed some other structures of this formula and put them higher, and DFT didn't calculate them, so one may still be lower."]}, "run_times": {"this_property": ["Our DFT code, r²SCAN single point with density of states, 2 runs (26 atoms, 7×7×7 k-mesh, 12×12×12 k-mesh for the density of states, spin-polarised): 4.1 to 4.8 min each on 16 vCPUs (AMD EPYC).", "Of these, the runs added for the analysis of the shells used 65 vCPU-minutes.", "Of these, the runs added for the analysis of the Fermi level used 77 vCPU-minutes."]}}